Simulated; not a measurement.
{"formula": "Tl3TiF6", "space_group": "Immm", "property": "surface energy and band edges", "of": {"face": "(1 1 0)", "termination": "half a plane of Tl, with F at 0.31 Å beneath it as cut"}, "method": {"name": "r²SCAN+U (U = 1.4 eV on Ti) on a slab", "program": "dft"}, "notes": ["The cut leaves half of one plane on each side, and a face that ends in a whole plane can have very different values.", "The cut breaks 18.6 Tl–F (2.69 to 2.98 Å) bonds per nm², for the two new faces together.", "In the slab, the orbitals that have a U started from the crystal's own filling. The free atoms were slightly shaken. The outer ions' other fillings weren't searched, and one may lie lower.", "The slab is bare and stoichiometric. A learned potential (PET-OMat) chose its cut and starting positions, from which r²SCAN+U relaxed it, with its middle held.", "The values leave out spin–orbit coupling.", "The remaining notes are on the crystal's structure and ground state.", "In our tests on five chlorides and bromides, the gap in r²SCAN with a U was up to 1.5 eV too narrow. We have tested no fluoride, whose gap may be several eV too narrow.", "With spin–orbit coupling a gap in r²SCAN+U is usually too narrow, so it needn't be nearer the real one than the gap without.", "r²SCAN+U can choose the wrong magnetic order, or give one to a crystal that really has none.", "A U can give moments to a compound with one d electron that really has none, as it does the metal SrVO₃, and VO₂, whose ions really pair.", "With a U, an order of the d orbitals can distort a crystal far more than it really does."], "caution": "Some of these results are doubtful; see the notes after them.", "values": {"surface_energy_J_per_m2": null, "ionisation_energy_eV": null, "electron_affinity_eV": null}, "structure": {"cell": {"a": 5.97, "b": 7.056, "c": 9.308}, "sites": [["Tl", "2a", 0, 0, 0], ["Tl", "4j", 0.5, 0, 0.2869], ["Ti", "2c", 0.5, 0.5, 0], ["F", "4i", 0, 0, 0.2856], ["F", "8n", 0.2518, 0.3158, 0]], "relaxed_in": "r²SCAN+U (U = 1.4 eV on Ti)", "starting_structure": "a calculated one from the Materials Project", "slab": {"atoms": 60, "thickness_A": 13.7, "surface_cell": {"a": 6.56, "b": 13.12, "gamma": 90.4}}}, "ground_state": {"method": "r²SCAN+U", "program": "dft", "energy_above_hull_meV_per_atom": 51, "magnetic_order": "ferromagnetic", "kind_of_order_is_decided_in_this_method": false}, "notes_on_the_results": {"notes": ["Those differ slightly, which adds to the error of any difference between the runs, and can by itself fail a check.", "The slab, or the cell that it's set against, may not have kept the crystal's state of spins and orbitals, since the slab has under a quarter of that cell's gap. So its figures are unreliable, and none is given as a value.", "The remaining notes are on the crystal's structure and ground state.", "The crystal's relaxation began in space group Fm-3m with 10 atoms in the primitive cell, and didn't keep that symmetry.", "Another structure of this formula, one from the Materials Project in space group Immm too but with its atoms arranged differently, lies 6 meV per atom below the crystal.", "The magnetic order is undecided, since the lowest states are too close to rank with confidence."], "on_the_method": {"known_error": "None applies, since it gives no value."}}, "run_times": {"this_property": ["The learned potential PET-OMat, first guess at the structure, which DFT may not use (10 atoms): 8 s on 4 vCPUs (AMD EPYC).", "The learned potential PET-OMat, screening and relaxations of candidate slabs, 3 runs (at most 96 atoms): from 3.4 min (1 face) to 13 min (12 faces) on 16 vCPUs (AMD EPYC), summing to 20 min.", "r²SCAN+U single point, 13 runs (spin-polarised): from 11 s (20 atoms, 40 k-points) to 11 min (60 atoms, 40 k-points, cell with vacuum) on 16 vCPUs, summing to 33 min.", "r²SCAN+U single point, 2 runs (spin-polarised): 37 s (10 atoms, 80 k-points) and 40 s (20 atoms, 30 k-points) on 4 vCPUs (Intel Xeon).", "r²SCAN+U relaxation in a fixed cell, 10 runs (spin-polarised): from 62 s (20 atoms, 30 k-points, 11 steps) to 42 min (60 atoms, 18 k-points, cell with vacuum, 16 steps) on 16 vCPUs, summing to 92 min.", "r²SCAN+U relaxation in a fixed cell, with its SCF unconverged (60 atoms, 6 k-points, spin-polarised, cell with vacuum): 9.7 min on 16 vCPUs (AMD EPYC).", "r²SCAN+U relaxation in a fixed cell (60 atoms, 6 k-points, spin-polarised, cell with vacuum, 24 steps): 2.0 h on 32 vCPUs (AMD EPYC).", "r²SCAN+U single point (30 atoms, 16 k-points, spin-polarised, cell with vacuum): 10 min on 16 vCPUs (AMD EPYC).", "r²SCAN+U single point with band energies (60 atoms, 8 k-points, bands at 17 k-points, spin-polarised, cell with vacuum): 2.0 min on 16 vCPUs (AMD EPYC).", "r²SCAN+U single point with band energies (10 atoms, 45 k-points, bands at 1 k-point, spin-polarised): 17 s on 4 vCPUs (Intel Xeon).", "HSE06 single point with band energies (10 atoms, 45 k-points, bands at 5 k-points, spin-polarised): 13 s on 16 vCPUs (AMD EPYC).", "Together these used 109 vCPU-hours.", "These runs were for 5 cuts of its faces together."]}}